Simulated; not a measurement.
{"formula": "Y5Ga6", "space_group": "Cmmm", "property": "relaxed structure and formation energy", "method": {"name": "r²SCAN", "program": "dft", "known_error": "On alloys and other crystals with few anions or none in our tests, it missed measured formation enthalpies by 0.05 eV per atom and volumes by 1.5% on average. Its competing phases and elements may have used one too. Put on one zero, their energies agreed within 0.13 meV per atom in nine of ten, but about one magnetic run in fifty ended in another state."}, "notes": ["A learned potential took the relaxation's first steps, and DFT finished it. No distortion of lower symmetry was looked for, except any that an order of spins or orbitals brings, so the crystal may be unstable against one.", "The hull is built from a list of measured and predicted phases of these elements, in the same method. Most of those were relaxed by a learned potential and then loosely by DFT, which in a few left the potential's cell as it was.", "In our tests the cohesive energies of 22 transition metals missed by 0.4 eV per atom on average, and a compound carries its elements' errors in proportion.", "The states at the Fermi level are averaged over about 0.1 eV.", "A label such as Y1 counts that element's sites, in the structure's order.", "The formation energy is relative to hcp Y (ferromagnetic in r²SCAN, unlike the real metal; the moments lower that metal by about 40 meV per Y atom) and α-Ga.", "Our list of phases has no other structure of this formula, so none was compared."], "caution": "Some of these results are doubtful; see the notes after them.", "values": {"formation_energy_eV_per_atom": -0.765, "energy_above_hull_meV_per_atom": 2, "cohesive_energy_eV_per_atom": 4.19, "band_gap_eV": 0.0, "states_at_fermi_level_per_eV_per_atom": 0.49, "unenhanced_sommerfeld_coefficient_mJ_per_K2_per_mol_of_atoms": 1.15, "density_g_per_cm3": 5.64, "volume_Å3_per_atom": 23.1, "magnetic_order": "ferromagnetic", "kind_of_order_is_decided_in_this_method": false, "net_moment_μB_per_formula_unit": 1.21, "dimensions_of_bonding": 3, "is_polar": false, "nearest_neighbours_Å": {"Ga–Ga": 2.41, "Y–Ga": 3.03}, "neighbours": {"Y1": "12 Ga (8 at 3.20 and 4 at 3.38 Å)", "Y2": "7 Ga (2 at 3.03, 4 at 3.05 and 1 at 3.10 Å) and 4 Y at 3.80 Å", "Y3": "7 Ga (4 at 3.05, 1 at 3.12 and 2 at 3.15 Å) and 6 Y (2 at 3.67 and 4 at 3.80 Å)", "Ga1": "2 Ga at 2.60 Å (104° apart) and 7 Y (4 at 3.05, 1 at 3.10 and 2 at 3.15 Å)", "Ga2": "2 Ga at 2.49 Å (111° apart) and 7 Y (4 at 3.05, 1 at 3.12 and 2 at 3.38 Å)", "Ga3": "3 Ga (1 at 2.41 and 2 at 2.49 Å) and 6 Y (2 at 3.03 and 4 at 3.20 Å)"}, "lowest_mixture_of_other_formulas": [{"formula": "YGa", "space_group": "Cmcm", "share_of_atoms": 0.727, "formation_energy_eV_per_atom": -0.764, "structure_is_from": "the Materials Project"}, {"formula": "YGa2", "space_group": "P6/mmm", "share_of_atoms": 0.273, "formation_energy_eV_per_atom": -0.773, "structure_is_from": "the Materials Project"}], "energy_above_that_mixture_meV_per_atom": 2}, "structure": {"cell": {"a": 4.097, "b": 29.057, "c": 4.269}, "sites": [["Y", "2a", 0, 0, 0], ["Y", "4i", 0, 0.3843, 0], ["Y", "4j", 0, 0.1977, 0.5], ["Ga", "4i", 0, 0.2774, 0], ["Ga", "4j", 0, 0.0903, 0.5], ["Ga", "4j", 0, 0.4585, 0.5]], "relaxed_in": "r²SCAN", "before_relaxation": {"source": "a guess, made by putting other elements into another crystal's structure, and relaxing or resizing it with learned potentials", "space_group": "Cmmm", "cell": {"a": 4.104, "b": 29.058, "c": 4.269}, "sites": [["Y", "2a", 0, 0, 0], ["Y", "4i", 0, 0.3846, 0], ["Y", "4j", 0, 0.1978, 0.5], ["Ga", "4i", 0, 0.278, 0], ["Ga", "4j", 0, 0.0905, 0.5], ["Ga", "4j", 0, 0.4585, 0.5]]}}, "notes_on_the_results": {"notes": ["The relaxed crystal is itself among the listed phases, one built by analogy with a form of Ca₅Ga₆.", "The magnetic order is undecided, since a rougher run with opposed spins, which are slight within the atomic spheres, ended near or below parallel spins and wasn't followed up. DFT often gives a metal weak moments that the real one lacks, so this one's may not be real."]}, "run_times": {"relaxation_and_ground_state": ["The learned potential PET-MAD, first guess at the structure, which DFT may not use (11 atoms): 11 s on 4 vCPUs (AMD EPYC).", "r²SCAN single point, 7 runs (11 atoms): from 10 s (140 k-points, light settings) to 73 s (140 k-points, spin-polarised, light settings) on 4 vCPUs (AMD EPYC), summing to 3.5 min.", "r²SCAN single point, 5 runs: from 13 s (11 atoms, 480 k-points) to 73 s (22 atoms, 100 k-points, spin-polarised, light settings) on 16 vCPUs (AMD EPYC), summing to 2.4 min.", "r²SCAN relaxation, 2 runs (11 atoms, 243 k-points, 5 steps): 14 s and 28 s (spin-polarised) on 16 vCPUs (AMD EPYC).", "r²SCAN single point with band energies (11 atoms, 480 k-points, bands at 179 k-points, spin-polarised): 45 s on 16 vCPUs (AMD EPYC).", "Together these used 76 vCPU-minutes."]}}